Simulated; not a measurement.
{"formula": "RbLaO2", "space_group": "P6_3/mmc", "property": "orbital make-up of the electronic states", "method": {"name": "r²SCAN, with Löwdin's projections of the states", "program": "our DFT code", "known_error": "In our tests on 61 crystals, our DFT code and VASP agreed within 0.05 eV on a centre and 1 point on a share nine times in ten, but another choice of orbitals often changes a share by 10 to 60% of itself, and typically moves a centre by 0.1 eV, or by 0.3 for an early metal's d and 0.7 for a metal's p."}, "notes": ["Our DFT code projects the states on free atoms' orbitals, made orthogonal by Löwdin's method, and our own script averages over energy, so counts and shares are approximate.", "A shell's centre is the mean energy of the middle 80% of its filled states, over all its element's atoms, and its marks are the means around their 10% and 90% points. Its count includes its share of the bonds, so a formally empty shell has one too.", "What a shell has below the lowest energy that is counted, as in the 2s bands of N, O and F, is left out, so its count can be short.", "Energies are from the valence-band top, and states are counted down to −12 eV, or −17 for Rb 4p. A shell may have gaps between its marks, so its centre is a mean and needn't be a level. Weight in a distant band can pull a mark far out, and the centre too.", "The shares of the highest filled and the lowest empty state are means over any states that are degenerate with them. Those within 0.3 eV can differ, since a flatter band nearby can outweigh that state.", "The d shell of La is wide enough to take in part of the neighbours' states, so its weight in the filled states can be too high.", "The f shell of La is empty in the free atom, so its count is mixed in from other states, and its weight in the filled states depends much on the projection.", "These states are calculated without spin–orbit coupling, which would split Rb 4p.", "The remaining notes are on the crystal's structure and ground state.", "The gap in r²SCAN is typically 20 to 30% too narrow, by our tests."], "caution": "Some of these results are doubtful; see the notes after them.", "values": {"filled_shells": {"Rb 4p": {"electrons_per_atom": 5.9, "centre_eV": -10.1, "lower_mark_eV": -10.6, "upper_mark_eV": -9.9}, "La 5d": {"electrons_per_atom": 1.2, "centre_eV": -1.36, "lower_mark_eV": -1.9, "upper_mark_eV": -0.5}, "La 4f": {"electrons_per_atom": 0.2, "centre_eV": -0.55, "lower_mark_eV": -1.4, "upper_mark_eV": -0.2}, "O 2p": {"electrons_per_atom": 4.9, "centre_eV": -0.88, "lower_mark_eV": -1.7, "upper_mark_eV": -0.2}}, "shares_within_0.3_eV_of_the_valence_band_top_percent": {"O 2p": 89, "La 4f": 3, "La 5d": 2, "the rest": 7}, "shares_within_0.3_eV_of_the_conduction_band_bottom_percent": {"La 5d": 53, "O 2p": 5, "La 4f": 2, "the rest": 40}, "shares_of_the_highest_filled_state_percent": {"O 2p": 92, "La 4f": 3, "the rest": 6}, "shares_of_the_lowest_empty_state_percent": {"La 5d": 58, "O 2p": 4, "the rest": 37}}, "structure": {"cell": {"a": 3.732, "c": 13.098}, "sites": [["Rb", "2c", "1/3", "2/3", 0.25], ["La", "2a", 0, 0, 0], ["O", "4f", "1/3", "2/3", 0.5913]], "relaxed_in": "r²SCAN", "starting_structure": "a calculated one from the Alexandria database"}, "ground_state": {"method": "r²SCAN", "program": "our DFT code", "energy_above_hull_meV_per_atom": 0, "magnetic_order": "none"}, "notes_on_the_results": {"notes": ["The highest energy at which Rb 4p holds most of the states is −9.72 eV, and the next band begins 7.60 eV above that.", "The rest of the states lies in shells that aren't named, such as most elements' outer s, or in no orbital, as between the atoms. At the conduction-band bottom it is so large that the named shells are a poor description. Most metals' empty p shells aren't projected on, so their neighbours' counts and shares take in part of that weight."]}, "run_times": {"this_property": ["Our DFT code, r²SCAN single point with density of states (8 atoms, 192 k-points, 1,445-point k-mesh for the density of states): 7 s on 16 vCPUs (Intel Xeon)."]}}